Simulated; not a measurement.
{"formula": "K3Zn2F7", "space_group": "I4/mmm", "property": "surface energy and band edges", "of": {"face": "(1 0 1)", "termination": "half a plane of F, with ZnF at 0.38 Å, F at 0.76 Å and K at 1.25 Å beneath it as cut"}, "method": {"name": "r²SCAN on a slab, with HSE06 for the band edges that are marked so", "program": "dft", "known_error": "In our tests on ten faces, ionisation energies were on average 0.4 eV off in HSE06 and 0.8 in r²SCAN, and up to 1.1 and 1.7 too low (MgO), and seven faces' affinities 0.3 and 0.4 eV off on average, and up to 0.9 and 1.2; the surface energy is untested."}, "notes": ["The band edges are the crystal's own, and leave out the face's states in the gap.", "The cut leaves half of one plane on each side, and a face that ends in a whole plane can have very different values.", "The cut breaks 23.0 K–F (2.77 to 2.87 Å) and 6.9 Zn–F (2.03 to 2.04 Å) bonds per nm², for the two new faces together.", "The slab is bare and stoichiometric. A learned potential (PET-OMat) chose its cut and starting positions, from which r²SCAN relaxed it, with its middle held. A reconstruction may have been missed.", "The remaining notes are on the crystal's structure and ground state.", "The gap of a halide in r²SCAN is typically 25 to 35% too narrow, by our tests."], "structure": {"cell": {"a": 4.05, "c": 21.085}, "sites": [["K", "2a", 0, 0, 0], ["K", "4e", 0, 0, 0.1844], ["Zn", "4e", 0, 0, 0.4035], ["F", "2b", 0, 0, 0.5], ["F", "4e", 0, 0, 0.3083], ["F", "8g", 0, 0.5, 0.0949]], "relaxed_in": "r²SCAN", "starting_structure": "a measured one from the Crystallography Open Database", "slab": {"atoms": 120, "thickness_A": 19.9, "surface_cell": {"a": 8.1, "b": 10.92, "gamma": 100.7}}}, "values": {"surface_energy_J_per_m2": 0.53, "ionisation_energy_eV": 6.59, "electron_affinity_eV": 1.66, "ionisation_energy_hse06_eV": 7.89, "electron_affinity_hse06_eV": 1.26, "gap_at_face_eV": 4.73, "empty_surface_states_below_conduction_bottom_eV": 0.19, "tensile_surface_stress_averaged_over_directions_N_per_m": 0.3, "outer_atoms_move_out_from_slab_middle_A": {"F": 0.04}}, "ground_state": {"method": "r²SCAN", "program": "dft", "energy_above_hull_meV_per_atom": 0, "magnetic_order": "none"}, "notes_on_the_results": {"notes": ["Another cut of this face gives 0.49 J/m²."]}, "run_times": {"this_property": ["The learned potential PET-OMat, first guess at the structure, which DFT may not use (12 atoms): 11 s on 4 vCPUs (Intel Xeon).", "The learned potential PET-OMat, screening and relaxations of candidate slabs, 3 runs (at most 128 atoms): from 45 s (1 face) to 10 min (13 faces) on 16 vCPUs (AMD EPYC), summing to 12 min.", "r²SCAN relaxation in a fixed cell, 2 runs (16 k-points, cell with vacuum): 7 s (12 atoms, 3 steps) and 19 s (24 atoms, 2 steps) on 4 vCPUs.", "r²SCAN relaxation in a fixed cell, 6 runs (4 k-points, cell with vacuum): from 36 s (72 atoms, 5 steps) to 64 s (120 atoms, 5 steps) on 16 vCPUs (AMD EPYC), summing to 4.5 min.", "r²SCAN single point, 7 runs: from 4 s (12 atoms, 25 k-points, cell with vacuum) to 33 s (72 atoms, 3 k-points, cell with vacuum) on 4 vCPUs, summing to 97 s.", "r²SCAN single point, 8 runs (cell with vacuum): from 14 s (72 atoms, 4 k-points) to 80 s (120 atoms, 6 k-points) on 16 vCPUs (AMD EPYC), summing to 4.8 min.", "r²SCAN single point with band energies, 4 runs (cell with vacuum): from 9 s (24 atoms, 25 k-points, bands at 23 k-points) to 2.1 min (120 atoms, 6 k-points, bands at 17 k-points) on 16 vCPUs (AMD EPYC), summing to 5.5 min.", "r²SCAN single point with band energies (12 atoms, 49 k-points, bands at 1 k-point): 7 s on 4 vCPUs (AMD EPYC).", "HSE06 single point with band energies (12 atoms, 49 k-points, bands at 2 k-points): 10 s on 16 vCPUs (AMD EPYC).", "HSE06 single point, 4 runs (cell with vacuum): from 6 s (12 atoms, 9 k-points) to 2.1 min (72 atoms, 4 k-points) on 16 vCPUs (AMD EPYC), summing to 5.2 min.", "Together these used 8.8 vCPU-hours.", "These runs were for 4 cuts of its faces together."]}}